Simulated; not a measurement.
{"formula": "SrAu6Al", "space_group": "P4/mmm", "property": "optical response and colour of a metal", "method": {"name": "r²SCAN", "program": "dft", "known_error": "In our tests on 21 metals, its reflectance near 633 nm missed the measured one by 4 percentage points in the median, but by 19 to 28 in copper, TiN and AuAl₂, and in an earlier test by 38 in VN."}, "notes": ["The spectrum is that of independent particles, without local fields or spin–orbit coupling. The free electrons' damping isn't calculated, but taken as 0.1 eV. The transitions between bands are smeared by 0.1 eV, and their lifetimes, which would smooth peaks and dips, are left out.", "A reflectance is a flat surface's at normal incidence, and the colour is that of its mirror reflection in daylight. They and ε are means over polarisations. The film is free-standing and has that mean ε, and the sunlight is AM1.5G. The sphere is far smaller than the wavelength, and a value for a range is a mean over photon energy.", "r²SCAN puts the filled d bands of Au too high, so any transitions from them begin too low, in a true metal by some tenths of an eV.", "The lowest plasmon is taken as the first energy at which ε₁ rises through zero with an ε₂ under 2, or under 5 if that zero is sharp."], "values": {"unscreened_plasma_energy_of_free_electrons_eV": 5.41, "least_unscreened_plasma_energy_over_polarisations_eV": 5.3, "polarisation_of_plasmon_and_onset": "none, as they are those of the mean ε", "lowest_plasmon_eV": null, "interband_onset_eV": null, "reflectance_percent": {"450 nm": 49, "550 nm": 72, "633 nm": 76, "650 nm": 77}, "permittivity_at_633_nm": {"ε1": -14, "ε2": 10}, "interband_ε2": {"0.5 eV": 85, "0.75 eV": 62, "1 eV": 45, "1.25 eV": 27, "1.5 eV": 17, "2 eV": 9.3, "3 eV": 6.3, "5 eV": 4.3}, "plasmonic_quality_−ε1/ε2_at_633_nm": 1.4, "colour_CIELAB": {"L*": 87, "a*": -2, "b*": 18, "C*": 18}, "sunlight_absorbed_by_an_opaque_piece_percent": 27, "daylight_through_a_10_nm_film_percent": 41, "width_of_hyperbolic_range_eV": 0.0, "absorption_of_a_small_sphere_in_water_um2_per_um3": {"400 to 700 nm": 31, "700 to 1350 nm": 3.1}, "mean_interband_ε2_from_800_to_2500_nm": 45}, "structure": {"cell": {"a": 4.164, "c": 9.652}, "sites": [["Sr", "1a", 0, 0, 0], ["Au", "2h", 0.5, 0.5, 0.1381], ["Au", "4i", 0, 0.5, 0.3402], ["Al", "1b", 0, 0, 0.5]], "relaxed_in": "r²SCAN", "starting_structure": "a calculated one from the Alexandria database"}, "ground_state": {"method": "r²SCAN", "program": "dft", "energy_above_hull_meV_per_atom": 57, "magnetic_order": "none"}, "notes_on_the_results": {"notes": ["The free electrons' plasma energy is 5.41 eV (5.3 across c and 5.6 along c). The mean ε₁ first rises through zero at 7.37 eV, but with an ε₂ of 2.8 that is too damped to count as a plasmon. With such a loss a zero counts only if its width is under a fifth of its energy, and this one's width is more than that energy. The mean ε has no plasmon up to 23 eV.", "The mean ε₂ of the transitions between bands is already over 1 at 0.3 eV, the lowest energy that is looked at, so no onset is given.", "At 633 nm, by axis, ε is −14 + 7.8i across c and −13 + 15i along c. Depending on the polarisation, it reflects 79% across c and 69% along c, a contrast of 10 points.", "The absorption of a small sphere of it in water has no strong, clear peak between 0.5 and 5 eV, but rises to 85 μm² per μm³ by 5 eV. The sphere's plasmon needs ε₁ near −3.5 and a small ε₂.", "From 7.69 eV to 8 eV, the highest that is looked at, ε₁ is negative for one polarisation and positive for another, and that is the widest of several such stretches. But to count as hyperbolic it has to be larger in size than ε₂ in both, and no such range is 0.05 eV wide. Within that stretch it comes nearest at 7.95 eV, where ε is 0.11 + 2.7i across c and −0.09 + 2.3i along c."]}, "run_times": {"this_property": ["r²SCAN single point with independent-particle optics (8 atoms, 384 k-points, 192-point k-mesh for the optics, 121 bands, k·p interpolation between the k-points): 85 s on 4 vCPUs (Intel Xeon)."]}}